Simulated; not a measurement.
{"formula": "La4GeTe2Se", "space_group": "P2/m", "property": "relaxed structure and formation energy", "method": {"name": "r²SCAN+rVV10", "program": "dft"}, "notes": ["A learned potential took the relaxation's first steps, and DFT finished it. No distortion of lower symmetry was looked for, except any that an order of spins or orbitals brings, so the crystal may be unstable against one.", "The values with spin–orbit coupling rest on a further run, with no atom moved. All the others leave it out.", "The hull is built from a list of measured and predicted phases of these elements, in the same method. Most of those were relaxed by a learned potential and then loosely by DFT, which in a few left the potential's cell as it was.", "The states at the Fermi level are averaged over about 0.1 eV.", "A label such as La1 counts that element's sites, in the structure's order.", "Our list of phases has no other structure of this formula, so none was compared."], "structure": {"cell": {"a": 7.679, "b": 4.443, "c": 7.854, "beta": 109.14}, "sites": [["La", "2m", 0.2518, 0, 0.7737], ["La", "2n", 0.237, 0.5, 0.2256], ["Ge", "1a", 0, 0, 0], ["Te", "1f", 0, 0.5, 0.5], ["Te", "1g", 0.5, 0, 0.5], ["Se", "1e", 0.5, 0.5, 0]], "relaxed_in": "r²SCAN+rVV10", "before_relaxation": {"source": "a calculated one from the Alexandria database", "space_group": "P2/m", "cell": {"a": 7.694, "b": 4.462, "c": 7.882, "beta": 109.16}, "sites": [["La", "2m", 0.2525, 0, 0.7736], ["La", "2n", 0.2375, 0.5, 0.2258], ["Ge", "1a", 0, 0, 0], ["Te", "1f", 0, 0.5, 0.5], ["Te", "1g", 0.5, 0, 0.5], ["Se", "1e", 0.5, 0.5, 0]]}}, "values": {"formation_energy_eV_per_atom": -1.815, "energy_above_hull_meV_per_atom": 1, "cohesive_energy_eV_per_atom": 5.4, "band_gap_eV": 0.0, "states_at_fermi_level_per_eV_per_atom": 0.44, "unenhanced_sommerfeld_coefficient_mJ_per_K2_per_mol_of_atoms": 1.03, "density_g_per_cm3": 6.31, "volume_Å3_per_atom": 31.64, "magnetic_order": "none", "formation_energy_with_spin_orbit_eV_per_atom": -1.813, "band_gap_with_spin_orbit_eV": 0.0, "states_at_fermi_level_with_spin_orbit_per_eV_per_atom": 0.44, "dimensions_of_bonding": 3, "is_polar": false, "nearest_neighbours_Å": {"La–Ge": 3.03, "La–Se": 3.08, "La–Te": 3.24}, "neighbours": {"La1": "1 Ge at 3.03 Å, 2 Se at 3.08 Å and 3 Te (2 at 3.25 and 1 at 3.31 Å)", "La2": "2 Ge at 3.04 Å, 1 Se at 3.09 Å and 3 Te (1 at 3.24 and 2 at 3.29 Å)", "Ge": "6 La (2 at 3.03 and 4 at 3.04 Å) [octahedron, angles 86 to 94°]", "Te1": "6 La (2 at 3.24 and 4 at 3.25 Å)", "Te2": "6 La (4 at 3.29 and 2 at 3.31 Å)", "Se": "6 La (4 at 3.08 and 2 at 3.09 Å)"}, "lowest_mixture_of_other_formulas": [{"formula": "La4GeSe3", "space_group": "I4/mmm", "share_of_atoms": 0.333, "formation_energy_eV_per_atom": -2.027, "structure_is_from": "Alexandria"}, {"formula": "La3GeTe2", "space_group": "Fddd", "share_of_atoms": 0.333, "formation_energy_eV_per_atom": -1.658, "structure_is_from": "Alexandria"}, {"formula": "La6GeTe5", "space_group": "C2/m", "share_of_atoms": 0.333, "formation_energy_eV_per_atom": -1.763, "structure_is_from": "Alexandria"}], "energy_above_that_mixture_meV_per_atom": 1}, "notes_on_the_results": {"notes": ["Through its 3 Te and 2 Se, La1 shares edges with 8 La, and corners with 9 La (La–Se/Te–La 84 to 180°). Through its 3 Te and 1 Se, La2 shares edges with 5 La, and corners with 10 La (La–Se/Te–La 84 to 180°). That count leaves out Ge.", "The formation energy is relative to double hcp La, diamond Ge, trigonal Te and trigonal Se.", "The relaxed crystal is itself among the listed phases, one from Alexandria.", "No lower state came from starting with parallel spins."], "on_the_method": {"known_error": "On compounds with a large volume per atom in our tests, it missed measured formation enthalpies by 0.06 eV per atom and volumes by 1.7% on average. Its competing phases and elements may have used any of our builds. Put on one zero, their energies agreed within 0.13 meV per atom in nine of ten, but about one magnetic run in fifty ended in another state."}}, "run_times": {"relaxation_and_ground_state": ["The learned potential PET-MAD, first guess at the structure, which DFT may not use (8 atoms): 15 s on 4 vCPUs (AMD EPYC).", "r²SCAN+rVV10 single point, 2 runs (8 atoms): 14 s (120 k-points, light settings) and 21 s (36 k-points, spin-polarised) on 4 vCPUs (AMD EPYC).", "r²SCAN+rVV10 single point, 3 runs (8 atoms): from 9 s (120 k-points, spin-polarised, light settings) to 15 s (336 k-points) on 16 vCPUs (AMD EPYC), summing to 34 s.", "r²SCAN+rVV10 relaxation (8 atoms, 144 k-points, 5 steps): 14 s on 16 vCPUs (AMD EPYC).", "r²SCAN+rVV10 single point with band energies (8 atoms, 200 k-points, bands at 265 k-points): 17 s on 16 vCPUs (AMD EPYC).", "r²SCAN+rVV10 single point with density of states (8 atoms, 80 k-points, 640-point k-mesh for the density of states): 12 s on 16 vCPUs (AMD EPYC).", "r²SCAN+rVV10+SOC single point with density of states (8 atoms, 80 k-points, 640-point k-mesh for the density of states): 49 s on 16 vCPUs (AMD EPYC).", "Together these used 37 vCPU-minutes."]}}